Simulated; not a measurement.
{"formula": "CaPdPtIn2", "space_group": "P4/nmm", "property": "relaxed structure and formation energy", "method": {"name": "r²SCAN", "program": "our DFT code", "known_error": "On alloys and other crystals with few anions or none in our tests, it missed measured formation enthalpies by 0.05 eV per atom and volumes by 1.5% on average. Its competing phases and elements may have used any of our builds. Put on one zero, their energies agreed within 0.13 meV per atom in nine of ten, but about one magnetic run in fifty ended in another state."}, "notes": ["The values with spin–orbit coupling rest on a further run, with no atom moved. All the others leave it out. In our tests on six compounds, our DFT code and VASP differed by 0.01 eV per atom on average in the coupling's effect on the formation energy.", "The hull is built from a list of measured and predicted phases of these elements, in the same method. Most of those were relaxed by a learned potential and then loosely by DFT, which in a few left the potential's cell as it was.", "In our tests the cohesive energies of 22 transition metals missed by 0.4 eV per atom on average, and a compound carries its elements' errors in proportion.", "The states at the Fermi level are averaged over about 0.1 eV.", "A label such as In1 counts that element's sites, in the structure's order.", "Our list of phases has no other structure of this formula, so none was compared."], "values": {"formation_energy_eV_per_atom": -0.728, "energy_above_hull_meV_per_atom": 67, "cohesive_energy_eV_per_atom": 4.06, "band_gap_eV": 0.0, "states_at_fermi_level_per_eV_per_atom": 0.46, "unenhanced_sommerfeld_coefficient_mJ_per_K2_per_mol_of_atoms": 1.07, "density_g_per_cm3": 8.62, "volume_Å3_per_atom": 22.02, "magnetic_order": "none", "formation_energy_with_spin_orbit_eV_per_atom": -0.714, "band_gap_with_spin_orbit_eV": 0.0, "states_at_fermi_level_with_spin_orbit_per_eV_per_atom": 0.43, "dimensions_of_bonding": 3, "is_polar": false, "nearest_neighbours_Å": {"Pt–In": 2.65, "Pd–In": 2.67, "Ca–Pt": 3.24}, "neighbours": {"Ca": "4 Pt at 3.24 Å, 8 In (4 at 3.41 and 4 at 3.55 Å) and 4 Pd at 3.79 Å", "Pd": "4 In at 2.67 Å, 4 Pd at 3.04 Å and 4 Ca at 3.79 Å", "Pt": "5 In (1 at 2.65 and 4 at 2.76 Å) and 4 Ca at 3.24 Å", "In1": "4 Pt at 2.76 Å, 4 In at 3.04 Å and 4 Ca at 3.55 Å [distorted cuboctahedron]", "In2": "1 Pt at 2.65 Å, 4 Pd at 2.67 Å and 4 Ca at 3.41 Å"}, "lowest_mixture_of_other_formulas": [{"formula": "CaPtIn", "space_group": "Pnma", "share_of_atoms": 0.6, "formation_energy_eV_per_atom": -0.944, "structure_is_from": "the Materials Project"}, {"formula": "Pd13In9", "space_group": "P-3m1", "share_of_atoms": 0.209, "formation_energy_eV_per_atom": -0.588, "structure_is_by_analogy": true}, {"formula": "Pd2In3", "space_group": "P-3m1", "share_of_atoms": 0.191, "formation_energy_eV_per_atom": -0.556, "structure_is_from": "the Materials Project"}], "energy_above_that_mixture_meV_per_atom": 67}, "structure": {"origin_choice": 2, "cell": {"a": 4.302, "c": 11.896}, "sites": [["Ca", "2c", 0.25, 0.25, 0.2626], ["Pd", "2a", 0.75, 0.25, 0], ["Pt", "2c", 0.25, 0.25, 0.6447], ["In", "2b", 0.75, 0.25, 0.5], ["In", "2c", 0.25, 0.25, 0.8673]], "relaxed_in": "r²SCAN", "before_relaxation": {"source": "a calculated one from the Open Quantum Materials Database", "space_group": "P4/nmm", "origin_choice": 2, "cell": {"a": 4.629, "c": 10.784}, "sites": [["Ca", "2c", 0.25, 0.25, 0.2359], ["Pd", "2a", 0.75, 0.25, 0], ["Pt", "2c", 0.25, 0.25, 0.634], ["In", "2b", 0.75, 0.25, 0.5], ["In", "2c", 0.25, 0.25, 0.8767]]}}, "notes_on_the_results": {"notes": ["DFT reaches this structure both by itself and after a learned potential has taken the relaxation's first steps. No distortion of lower symmetry was looked for, except any that an order of spins or orbitals brings, so the crystal may be unstable against one.", "The formation energy is relative to fcc Ca, fcc Pd (ferromagnetic in r²SCAN, unlike the real metal; the moments lower that metal by about 10 meV per Pd atom), fcc Pt and tetragonal In.", "No lower state came from starting with parallel spins."]}, "run_times": {"relaxation_and_ground_state": ["The learned potential PET-MAD, first guess at the structure, which DFT may not use (10 atoms): 13 s on 4 vCPUs (AMD EPYC).", "Our DFT code, r²SCAN single point, 6 runs (10 atoms): from 10 s (75 k-points, spin-polarised) to 18 s (144 k-points, spin-polarised, light settings) on 4 vCPUs, summing to 84 s.", "Our DFT code, r²SCAN relaxation, 4 runs (10 atoms): from 6 s (196 k-points, 5 steps) to 13 s (384 k-points, 5 steps) on 16 vCPUs (AMD EPYC), summing to 44 s.", "Our DFT code, r²SCAN relaxation (10 atoms, 64 k-points, 4 steps): 13 s on 4 vCPUs (Intel Xeon).", "Our DFT code, r²SCAN single point with band energies (10 atoms, 196 k-points, bands at 121 k-points): 12 s on 16 vCPUs (AMD EPYC).", "Our DFT code, r²SCAN single point with density of states (10 atoms, 147 k-points, 1,176-point k-mesh for the density of states): 10 s on 16 vCPUs (AMD EPYC).", "Our DFT code, r²SCAN+SOC single point with density of states (10 atoms, 147 k-points, 1,176-point k-mesh for the density of states): 30 s on 16 vCPUs (AMD EPYC).", "Together these used 33 vCPU-minutes."]}}